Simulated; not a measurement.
{"step": "CH3C(CH3)OH* → CH3C(CH2)OH* + H*", "face": "Rh(111)", "about": "Part of a network of reactions for the thermal atomic layer deposition of Rh on itself. The slab was cut from the crystal at rev-vdW-DF2's lattice (a = 3.811 Å), and is 6.6 Å thick, with its lowest 50% of atoms held. In rev-vdW-DF2's tests of this slab with Cl, CO and an adatom, a finer k-mesh than the energies' moved an energy of adsorption by up to 0.01 eV (0.6%), a wider cell (where the site was the same) by 0.04 eV (2.1%), and more held layers by 0.06 eV (3.0%), where the percentages are of those energies' mean size. The clean slab has no moment in rev-vdW-DF2, but r²SCAN+rVV10 has a magnetic state that is 3 meV an atom lower, which isn't used.", "method": "Plane-wave PAW DFT in our DFT code. rev-vdW-DF2 made the structures and vibrations, from starts that learned potentials proposed, and r²SCAN+rVV10, optB88-vdW and RPBE are single points on those structures. optB88-vdW is close kin to rev-vdW-DF2, so their agreement shows little, and RPBE has no dispersion, so it binds large fragments too weakly. A star marks what is adsorbed. Each fragment is alone in its cell on a clean face, where a film that grows is crowded and rough. Energies are electronic, with no zero-point energy unless they say so. The slab is Rh64, with its lowest 32 atoms held, in a cell of 1.01 nm² by 25 Å, with a dipole correction. Its k-mesh is 2×2 shifted for structures and 3×3 shifted for energies, which are extrapolated from a Gaussian smearing of 0.2 eV. Each energy had a search for lower electronic states. rev-vdW-DF2's also tested for a magnet, and the other methods have spin only where it found one. Wavenumbers are with the slab held still, so by the reduced mass the stretch of a bond to one of its atoms is too low, by up to about half where that atom is much the lighter. Reactants and products are each at their lowest found, and apart, from runs that aren't among those timed here. Atoms count as bonded within 1.22 times the sum of their covalent radii plus 0.1 Å, and hollows of different stacking aren't told apart.", "search": "The learned potential PET-MAD began 18 scans and 40 guesses with the bonds half made, and refined the lowest, which it also tried at 24 other places. Another learned potential climbed from 32 copies of the lowest tops. DFT tried 4 of the lowest paths, and a lower one may exist. Moves between sites and conformers are taken to be faster than the step. One calculator jumped between all these structures, which is the likely cause of any warning on its trajectory's energy.", "known_errors": ["Against 15 barriers of small molecules on Ru, Rh, Ir and NiAl, derived from measurements (three are those of functionals that match molecular beams, one of them RPBE), the mean absolute error was 0.41 eV (46% of the mean size) in rev-vdW-DF2, 0.50 (55%) in r²SCAN+rVV10, 0.35 (39%) in optB88-vdW and 0.16 (18%) in RPBE. On average rev-vdW-DF2 put the 7 from the gas 0.56 eV (77%) too low, the 5 splittings on the surface 0.29 eV (31%) too low and the 3 recombinations 0.28 eV (22%) too high. In rev-vdW-DF2, 29 differences between them of over 0.2 eV (0.87 on average) were 58% off, and 86% had the right sign. So rev-vdW-DF2 missed our pass mark (0.2 eV and 25%, with differences under 50% off and 85% right in sign). RPBE met it. Trends between faces are barely tested. No measured case had a halogen, a precursor or a large ligand, or was on Mo or a silicide.", "A random 162 steps were searched again on PET-MAD alone, about three times as hard and from another seed. In rev-vdW-DF2 its top was over 0.1 eV lower (about 14% of a typical barrier) in 24, and that much higher in 11. Only 10 of the lower ones were converged saddles that lead to the products, and those were at most 0.5 eV lower.", "As a test of the program alone, VASP made r²SCAN+rVV10 single points on the same structures for 1099 steps of smaller fragments without spin. Its barriers differed from our DFT code's by a mean 0.004 eV (0.6% of their mean size), and by at most 0.03."], "outcome": "The top is a saddle that was converged on DFT's forces, with a negative curvature along its mode. DFT relaxations from its two sides gave the structures before and after it. Those could stop at 0.05 eV/Å, so either may be a shelf and no true minimum.", "top_above_the_reactants_eV": {"rev-vdW-DF2": 0.52, "r²SCAN+rVV10": 0.51, "optB88-vdW": 0.63, "RPBE": 0.64, "range": "0.13 eV, 23% of their mean size (0.12 eV without RPBE)"}, "reaction_energy_eV": {"rev-vdW-DF2": -0.25, "r²SCAN+rVV10": -0.3, "optB88-vdW": -0.15, "RPBE": -0.1, "range": "0.20 eV, 100% of their mean size (0.15 eV without RPBE)", "signs": "agree"}, "rates": {"about": "By transition-state theory, at kT/h over the highest in free energy of the top and the two sides, with no tunnelling, diffusion or count of equivalent paths. Where two fragments meet, a constant is per site, and is to be multiplied by both coverages. The adsorbate's atoms vibrate harmonically on a rigid slab, with imaginary modes and those under 50 cm⁻¹ raised to that, which understates the entropy of what is loosely bound.", "°C": [200, 300, 400], "forward": {"rev-vdW-DF2_zero_point_change_to_the_top_eV": -0.14, "rev-vdW-DF2_prefactor_over_the_top_at_300_°C_per_s": "4.6e+12", "log10_rate_constant_per_s": {"rev-vdW-DF2": [8.6, 9.3, 9.9], "r²SCAN+rVV10": [8.6, 9.4, 9.9], "optB88-vdW": [7.4, 8.4, 9.1], "RPBE": [7.2, 8.2, 8.9], "range": [1.4, 1.2, 1.0], "range_without_RPBE": [1.2, 1.0, 0.8]}}, "backward": {"rev-vdW-DF2_zero_point_change_to_the_top_eV": 0.0, "rev-vdW-DF2_prefactor_over_the_top_at_300_°C_per_s": "1.3e+13", "log10_rate_constant_per_s": {"rev-vdW-DF2": [4.9, 6.4, 7.4], "r²SCAN+rVV10": [4.4, 6.0, 7.1], "optB88-vdW": [4.8, 6.3, 7.3], "RPBE": [5.2, 6.7, 7.7], "range": [0.8, 0.7, 0.6], "range_without_RPBE": [0.5, 0.4, 0.3]}}}, "in_rev-vdW-DF2": {"apart": {"CH3C(CH3)OH*": "C to 1 Rh; O to 1 Rh", "CH3C(CH2)OH*": "C to 1 Rh (×2); O to 1 Rh", "H*": "H to 3 Rh"}, "along_the_path": {"before": {"eV_against_the_top_on_the_structures_mesh": -0.49, "parting_C1–H2_Å": 1.11, "bonded": "C to 1 Rh; O to 1 Rh"}, "top": {"eV_against_the_top_on_the_structures_mesh": 0.0, "parting_C1–H2_Å": 1.46, "bonded": "C to 1 Rh (×2); H to 1 Rh; O to 1 Rh"}, "after": {"eV_against_the_top_on_the_structures_mesh": -0.72, "parting_C1–H2_Å": 2.55, "bonded": "C to 1 Rh (×2); H to 3 Rh; O to 1 Rh"}}, "at_the_top": {"bonds_to_the_slab_Å": {"C1–Rh(s)": [2.25], "H2–Rh(s)": [1.63], "C5–Rh(s)": [2.1], "O10–Rh(s)": [2.23]}, "own_bonds_Å": {"C1–C5": 1.51, "C5–C6": 1.52, "C5–O10": 1.47}, "bader_charge_e": -0.03, "bader_charges_e": {"C1": -0.12, "C5": 0.32, "C6": 0.02, "O10": -0.99}, "work_function_eV": {"clean": 5.43, "with_it": 4.57}, "d_band_centre_of_the_bonded_atoms_when_clean_eV": -1.77, "largest_move_of_a_slab_atom_Å": 0.15, "wavenumbers_cm-1": "856i 103 114 128 171 213 261 289 357 447 458 593 615 725 783 892 992 1028 1052 1109 1178 1257 1342 1381 1415 1425 1844 2897 2948 2980 3015 3019 3436", "structure_Å": "C1 0.00 0.00 2.26; H2 -0.29 1.15 1.40; H3 -0.86 0.40 2.82; H4 0.94 0.26 2.78; C5 -0.17 -1.49 2.08; C6 -1.06 -2.16 3.11; H7 -0.67 -1.98 4.13; H8 -1.13 -3.25 2.94; H9 -2.08 -1.75 3.04; O10 1.19 -2.03 2.17; H11 1.12 -3.01 2.24; Rh(s) 0.44 0.47 0.11; Rh(s) -0.87 -1.88 0.14; Rh(s) 1.83 -1.91 0.04"}}, "run_times": ["a search for a fragment's poses with the learned potential PET-MAD (75 atoms): 184 s on 16 vCPUs (AMD EPYC).", "a search for a step's saddles with the learned potential PET-MAD (75 atoms): 509 s on 16 vCPUs (AMD EPYC).", "rev-vdW-DF2 search for a saddle and its ends in our DFT code, with the learned potential PET-MAD choosing the steps, 2 runs (75 atoms): 464 to 970 s each on 16 vCPUs (AMD EPYC).", "rev-vdW-DF2 relaxation of a slab in our DFT code (64 atoms): 27 s on 16 vCPUs (AMD EPYC).", "rev-vdW-DF2 single point on a slab in our DFT code, with a search for lower electronic states, 3 runs (64 to 75 atoms): 18 to 379 s each on 16 vCPUs (AMD EPYC).", "r²SCAN+rVV10 single point on a slab in our DFT code, with a search for lower electronic states, 2 runs (64 to 75 atoms): 101 to 205 s each on 16 vCPUs (AMD EPYC).", "optB88-vdW single point on a slab in our DFT code, with a search for lower electronic states, 2 runs (64 to 75 atoms): 40 to 78 s each on 16 vCPUs (AMD EPYC).", "RPBE single point on a slab in our DFT code, with a search for lower electronic states, 2 runs (64 to 75 atoms): 29 to 66 s each on 16 vCPUs (AMD EPYC).", "searches for saddles and their ends with a learned potential, and not DFT (75 atoms): 20 s on one shared H100.", "rev-vdW-DF2 force constants of an adsorbate by finite differences in our DFT code, 2 runs (75 atoms): 572 to 799 s each on 16 vCPUs (AMD EPYC)."]}